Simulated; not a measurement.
{"formula": "C3H8ON2", "space_group": "P2_12_12", "property": "orbital make-up of the electronic states", "method": {"name": "r²SCAN+rVV10, with Löwdin's projections of the states", "program": "our DFT code", "known_error": "In our tests on 61 crystals, our DFT code and VASP agreed within 0.05 eV on a centre and 1 point on a share nine times in ten, but another choice of orbitals often changes a share by 10 to 60% of itself, and typically moves a centre by 0.1 eV, or by 0.3 for an early metal's d and 0.7 for a metal's p."}, "notes": ["Our DFT code projects the states on free atoms' orbitals, made orthogonal by Löwdin's method, and our own script averages over energy, so counts and shares are approximate.", "A shell's centre is the mean energy of the middle 80% of its filled states, over all its element's atoms, and its marks are the means around their 10% and 90% points. Its count includes its share of the bonds, so a formally empty shell has one too.", "Energies are from the valence-band top, and states are counted down to −12 eV. A shell may have gaps between its marks, so its centre is a mean and needn't be a level. Weight in a distant band can pull a mark far out, and the centre too.", "The shares of the highest filled and the lowest empty state are means over any states that are degenerate with them. Those within 0.3 eV can differ, since a flatter band nearby can outweigh that state.", "The remaining notes are on the crystal's structure and ground state.", "In a crystal of molecules, the gap in r²SCAN+rVV10 was typically 35 to 45% narrower than by G₀W₀ in our tests."], "caution": "Some of these results are doubtful; see the notes after them.", "structure": {"cell": {"a": 4.675, "b": 10.575, "c": 4.539}, "sites": [["C", "2a", 0, 0, 0.2132], ["C", "4c", 0.1179, 0.6573, 0.7703], ["H", "4c", -0.0499, 0.6796, 0.612], ["H", "4c", 0.0198, 0.6085, 0.9566], ["H", "4c", 0.1628, 0.0712, 0.5939], ["H", "4c", 0.209, 0.7463, 0.8501], ["O", "2a", 0, 0, 0.9377], ["N", "4c", 0.1733, 0.077, 0.3707]], "relaxed_in": "r²SCAN+rVV10", "starting_structure": "a measured one from the Crystallography Open Database"}, "values": {"filled_shells": {"C 2p": {"electrons_per_atom": 2.7, "centre_eV": -5.3, "lower_mark_eV": -8.2, "upper_mark_eV": -3.8}, "H 1s": {"electrons_per_atom": 0.7, "centre_eV": -5.91, "lower_mark_eV": -11.0, "upper_mark_eV": -2.7}, "O 2p": {"electrons_per_atom": 4.8, "centre_eV": -2.79, "lower_mark_eV": -6.9, "upper_mark_eV": -0.9}, "N 2p": {"electrons_per_atom": 3.8, "centre_eV": -4.83, "lower_mark_eV": -9.5, "upper_mark_eV": -0.1}}, "shares_within_0.3_eV_of_the_valence_band_top_percent": {"N 2p": 81, "H 1s": 12, "C 2p": 4, "O 2p": 1, "the rest": 1}, "shares_within_0.3_eV_of_the_conduction_band_bottom_percent": {"H 1s": 46, "C 2p": 7, "N 2p": 3, "the rest": 43}, "shares_of_the_highest_filled_state_percent": {"N 2p": 79, "H 1s": 13, "C 2p": 6, "the rest": 2}, "shares_of_the_lowest_empty_state_percent": {"H 1s": 47, "C 2p": 6, "N 2p": 3, "the rest": 44}}, "ground_state": {"method": "r²SCAN+rVV10", "program": "our DFT code", "energy_above_hull_meV_per_atom": 93, "magnetic_order": "none"}, "notes_on_the_results": {"notes": ["What a shell has below the lowest energy that is counted, as in the 2s bands of N, O and F, is left out, so its count can be short. That limit may run through a band here, so the marks and centres of H 1s may depend on it.", "The rest of the states lies in shells that aren't named, such as most elements' outer s, or in no orbital, as between the atoms. At the conduction-band bottom it is so large that the named shells are a poor description.", "The remaining notes are on the crystal's structure and ground state.", "Its volume ends 8% smaller than in the measured structure from which it began. The calculation leaves out thermal and zero-point expansion.", "Another structure of this formula, one from the Materials Project in space group P2_1/c, made of separate C₃H₈ON₂ molecules whose atoms are bonded differently, lies 6 meV per atom below the crystal."]}, "run_times": {"this_property": ["Our DFT code, r²SCAN+rVV10 single point with density of states (28 atoms, 108 k-points, 864-point k-mesh for the density of states): 21 s on 16 vCPUs (AMD EPYC)."]}}